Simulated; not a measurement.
{"series": "Responses to fields and strains: GaN with n Zn on cation sites and n Si on cation sites, in a cell of 48 formula units, as a film at +2% strain", "what_changes": "the number n", "about": "These values are gathered from the members' own records, and the series may have further members that aren't given here. A pair of members is compared in the methods that have both. The methods disagree on it if two put it in opposite orders, each by more than any stated margin, and it's otherwise too close to tell if one is within that margin. Signs are counted likewise. A percentage is null where the mean size is within the margin. Agreement between methods doesn't show that they're right.", "quantities": [{"quantity": "the wurtzite phase's static permittivity along c", "methods_and_checks": ["DFT, for one domain at 0 K, from structures that the learned potential PET-MAD proposed. Each functional has its own relaxations. Against measurements, the static permittivity of stress-free cells in r²SCAN+rVV10 had errors of +0 to +1% (2 values) in GaN."], "members": [{"member": "n = 0 (Ga48N48)", "r²SCAN+rVV10": 10.78, "r²SCAN": 10.85, "PBEsol": 11.48, "LDA": 10.97}, {"member": "n = 4 (Ga40Zn4Si4N48)", "r²SCAN+rVV10": 11.13, "r²SCAN": 11.21, "PBEsol": 11.88, "LDA": 11.37}, {"member": "n = 8 (Ga32Zn8Si8N48)", "r²SCAN+rVV10": 11.09, "r²SCAN": 11.18, "PBEsol": 11.86, "LDA": 11.35}], "agreement": {"margin": 0.05, "all methods": {"on_each_member's_sign": {"agree": 3, "disagree": 0}, "on_each_pair's_order": {"agree": 2, "disagree": 0, "too_close_to_tell": 1}}, "r²SCAN against r²SCAN+rVV10": {"on_each_member's_sign": {"agree": 3, "disagree": 0}, "on_each_pair's_order": {"agree": 2, "disagree": 0, "too_close_to_tell": 1}, "mean_difference": 0.08, "mean_absolute_difference_as_percent_of_the_mean_size": 0.7, "mean_absolute_difference_in_changes_between_members_as_percent_of_their_mean_size": 5.7}, "PBEsol against r²SCAN+rVV10": {"on_each_member's_sign": {"agree": 3, "disagree": 0}, "on_each_pair's_order": {"agree": 2, "disagree": 0, "too_close_to_tell": 1}, "mean_difference": 0.74, "mean_absolute_difference_as_percent_of_the_mean_size": 6.7, "mean_absolute_difference_in_changes_between_members_as_percent_of_their_mean_size": 20.0}, "LDA against r²SCAN+rVV10": {"on_each_member's_sign": {"agree": 3, "disagree": 0}, "on_each_pair's_order": {"agree": 2, "disagree": 0, "too_close_to_tell": 1}, "mean_difference": 0.23, "mean_absolute_difference_as_percent_of_the_mean_size": 2.1, "mean_absolute_difference_in_changes_between_members_as_percent_of_their_mean_size": 20.0}}}, {"quantity": "the wurtzite phase's e33, in C/m²", "methods_and_checks": ["DFT, for one domain at 0 K, from structures that the learned potential PET-MAD proposed. Each functional has its own relaxations. This quantity wasn't checked against measurements in GaN."], "members": [{"member": "n = 0 (Ga48N48)", "r²SCAN+rVV10": 1.02, "r²SCAN": 0.96, "PBEsol": 0.97, "LDA": 1.03}, {"member": "n = 4 (Ga40Zn4Si4N48)", "r²SCAN+rVV10": 1.0, "r²SCAN": 0.93, "PBEsol": 0.97, "LDA": 1.03}, {"member": "n = 8 (Ga32Zn8Si8N48)", "r²SCAN+rVV10": 1.0, "r²SCAN": 0.94, "PBEsol": 0.99, "LDA": 1.05}], "agreement": {"margin": 0.015, "all methods": {"on_each_member's_sign": {"agree": 3, "disagree": 0}, "on_each_pair's_order": {"agree": 0, "disagree": 1, "too_close_to_tell": 2}}, "r²SCAN against r²SCAN+rVV10": {"on_each_member's_sign": {"agree": 3, "disagree": 0}, "on_each_pair's_order": {"agree": 2, "disagree": 0, "too_close_to_tell": 1}, "mean_difference": -0.0633, "mean_absolute_difference_as_percent_of_the_mean_size": 6.3, "mean_absolute_difference_in_changes_between_members_as_percent_of_their_mean_size": null}, "PBEsol against r²SCAN+rVV10": {"on_each_member's_sign": {"agree": 3, "disagree": 0}, "on_each_pair's_order": {"agree": 0, "disagree": 1, "too_close_to_tell": 2}, "mean_difference": -0.03, "mean_absolute_difference_as_percent_of_the_mean_size": 3.0, "mean_absolute_difference_in_changes_between_members_as_percent_of_their_mean_size": null}, "LDA against r²SCAN+rVV10": {"on_each_member's_sign": {"agree": 3, "disagree": 0}, "on_each_pair's_order": {"agree": 0, "disagree": 1, "too_close_to_tell": 2}, "mean_difference": 0.03, "mean_absolute_difference_as_percent_of_the_mean_size": 3.0, "mean_absolute_difference_in_changes_between_members_as_percent_of_their_mean_size": null}}}, {"quantity": "the wurtzite phase's d33 with its plane clamped, in pm/V", "methods_and_checks": ["DFT, for one domain at 0 K, from structures that the learned potential PET-MAD proposed. Each functional has its own relaxations. This quantity wasn't checked against measurements in GaN."], "members": [{"member": "n = 0 (Ga48N48)", "r²SCAN+rVV10": 2.81, "r²SCAN": 2.67, "PBEsol": 2.85, "LDA": 2.82}, {"member": "n = 4 (Ga40Zn4Si4N48)", "r²SCAN+rVV10": 2.81, "r²SCAN": 2.64, "PBEsol": 2.89, "LDA": 2.87}, {"member": "n = 8 (Ga32Zn8Si8N48)", "r²SCAN+rVV10": 2.83, "r²SCAN": 2.67, "PBEsol": 2.93, "LDA": 2.9}], "agreement": {"margin": 0.05, "all methods": {"on_each_member's_sign": {"agree": 3, "disagree": 0}, "on_each_pair's_order": {"agree": 0, "disagree": 0, "too_close_to_tell": 3}}, "r²SCAN against r²SCAN+rVV10": {"on_each_member's_sign": {"agree": 3, "disagree": 0}, "on_each_pair's_order": {"agree": 0, "disagree": 0, "too_close_to_tell": 3}, "mean_difference": -0.157, "mean_absolute_difference_as_percent_of_the_mean_size": 5.6, "mean_absolute_difference_in_changes_between_members_as_percent_of_their_mean_size": null}, "PBEsol against r²SCAN+rVV10": {"on_each_member's_sign": {"agree": 3, "disagree": 0}, "on_each_pair's_order": {"agree": 0, "disagree": 0, "too_close_to_tell": 3}, "mean_difference": 0.0733, "mean_absolute_difference_as_percent_of_the_mean_size": 2.6, "mean_absolute_difference_in_changes_between_members_as_percent_of_their_mean_size": null}, "LDA against r²SCAN+rVV10": {"on_each_member's_sign": {"agree": 3, "disagree": 0}, "on_each_pair's_order": {"agree": 0, "disagree": 0, "too_close_to_tell": 3}, "mean_difference": 0.0467, "mean_absolute_difference_as_percent_of_the_mean_size": 1.7, "mean_absolute_difference_in_changes_between_members_as_percent_of_their_mean_size": null}}}, {"quantity": "the wurtzite phase's thickness coupling kt², in %", "methods_and_checks": ["DFT, for one domain at 0 K, from structures that the learned potential PET-MAD proposed. Each functional has its own relaxations. This quantity wasn't checked against measurements in GaN."], "members": [{"member": "n = 0 (Ga48N48)", "r²SCAN+rVV10": 2.9, "r²SCAN": 2.6, "PBEsol": 2.7, "LDA": 2.9}, {"member": "n = 4 (Ga40Zn4Si4N48)", "r²SCAN+rVV10": 2.8, "r²SCAN": 2.4, "PBEsol": 2.6, "LDA": 2.9}, {"member": "n = 8 (Ga32Zn8Si8N48)", "r²SCAN+rVV10": 2.8, "r²SCAN": 2.5, "PBEsol": 2.7, "LDA": 2.9}], "agreement": {"margin": 0.15, "all methods": {"on_each_member's_sign": {"agree": 3, "disagree": 0}, "on_each_pair's_order": {"agree": 0, "disagree": 0, "too_close_to_tell": 3}}, "r²SCAN against r²SCAN+rVV10": {"on_each_member's_sign": {"agree": 3, "disagree": 0}, "on_each_pair's_order": {"agree": 0, "disagree": 0, "too_close_to_tell": 3}, "mean_difference": -0.333, "mean_absolute_difference_as_percent_of_the_mean_size": 11.8, "mean_absolute_difference_in_changes_between_members_as_percent_of_their_mean_size": null}, "PBEsol against r²SCAN+rVV10": {"on_each_member's_sign": {"agree": 3, "disagree": 0}, "on_each_pair's_order": {"agree": 0, "disagree": 0, "too_close_to_tell": 3}, "mean_difference": -0.167, "mean_absolute_difference_as_percent_of_the_mean_size": 5.9, "mean_absolute_difference_in_changes_between_members_as_percent_of_their_mean_size": null}, "LDA against r²SCAN+rVV10": {"on_each_member's_sign": {"agree": 3, "disagree": 0}, "on_each_pair's_order": {"agree": 0, "disagree": 0, "too_close_to_tell": 3}, "mean_difference": 0.0667, "mean_absolute_difference_as_percent_of_the_mean_size": 2.4, "mean_absolute_difference_in_changes_between_members_as_percent_of_their_mean_size": null}}}, {"quantity": "the wurtzite phase's C33, in GPa", "methods_and_checks": ["DFT, for one domain at 0 K, from structures that the learned potential PET-MAD proposed. Each functional has its own relaxations. Against measurements, the stiffness of stress-free cells in r²SCAN+rVV10 had errors of −2 to +5% (5 values) in GaN."], "members": [{"member": "n = 0 (Ga48N48)", "r²SCAN+rVV10": 362.0, "r²SCAN": 359.0, "PBEsol": 343.0, "LDA": 367.0}, {"member": "n = 4 (Ga40Zn4Si4N48)", "r²SCAN+rVV10": 354.0, "r²SCAN": 350.0, "PBEsol": 335.0, "LDA": 359.0}, {"member": "n = 8 (Ga32Zn8Si8N48)", "r²SCAN+rVV10": 355.0, "r²SCAN": 351.0, "PBEsol": 336.0, "LDA": 360.0}], "agreement": {"margin": 1.5, "all methods": {"on_each_member's_sign": {"agree": 3, "disagree": 0}, "on_each_pair's_order": {"agree": 2, "disagree": 0, "too_close_to_tell": 1}}, "r²SCAN against r²SCAN+rVV10": {"on_each_member's_sign": {"agree": 3, "disagree": 0}, "on_each_pair's_order": {"agree": 2, "disagree": 0, "too_close_to_tell": 1}, "mean_difference": -3.67, "mean_absolute_difference_as_percent_of_the_mean_size": 1.0, "mean_absolute_difference_in_changes_between_members_as_percent_of_their_mean_size": 12.5}, "PBEsol against r²SCAN+rVV10": {"on_each_member's_sign": {"agree": 3, "disagree": 0}, "on_each_pair's_order": {"agree": 2, "disagree": 0, "too_close_to_tell": 1}, "mean_difference": -19.0, "mean_absolute_difference_as_percent_of_the_mean_size": 5.3, "mean_absolute_difference_in_changes_between_members_as_percent_of_their_mean_size": 0.0}, "LDA against r²SCAN+rVV10": {"on_each_member's_sign": {"agree": 3, "disagree": 0}, "on_each_pair's_order": {"agree": 2, "disagree": 0, "too_close_to_tell": 1}, "mean_difference": 5.0, "mean_absolute_difference_as_percent_of_the_mean_size": 1.4, "mean_absolute_difference_in_changes_between_members_as_percent_of_their_mean_size": 0.0}}}]}